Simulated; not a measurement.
{"formula": "YScO3", "space_group": "P6_3/mmc", "property": "point defect", "of": {"defect": "Sc vacancy"}, "method": {"name": "r²SCAN supercell at one k-point, searched from several starting structures in PBEsol, corrected for its size, and set against HSE06's band edges", "program": "VASP 6.6.1, with our DFT code for the band edges and the permittivity, and pydefect 0.10.1 for the correction"}, "notes": ["Charges from +1 to −3 were calculated, in a supercell of 90 atoms whose images lie 10.7 Å apart. There, at one mean-value k-point, away from Γ, VASP relaxed 30 defect structures with PBEsol, and then, with r²SCAN, the best at each charge that the defect held. A relaxation stops, often at its first step in the second functional, once it is predicted to gain under 4 meV more in the first or 8 meV in the second, and that gain is counted. One that runs out of steps may have up to 50 meV left. The size correction (after Kumagai and Oba) uses a static permittivity of 13 to 34 by axis.", "Only the nearest neighbours are listed, so longer bonds may be left out.", "The remaining notes are on the crystal's structure and ground state.", "The gap in r²SCAN is typically 20 to 30% too narrow, by our tests."], "caution": "Some of these results are doubtful; see the notes after them.", "values": {"stable_charges": null, "transition_levels": null, "formation_energy_with_fermi_level_at_valence_band_top_eV": null, "formation_energy_with_fermi_level_in_mid_gap_eV": null}, "structure": {"cell": {"a": 3.566, "c": 12.27}, "sites": [["Y", "2a", 0, 0, 0], ["Sc", "2c", "1/3", "2/3", 0.25], ["O", "2b", 0, 0, 0.25], ["O", "4f", "1/3", "2/3", 0.0825]], "relaxed_in": "r²SCAN", "starting_structure": "a calculated one from the Materials Project"}, "ground_state": {"method": "r²SCAN", "program": "our DFT code", "energy_above_hull_meV_per_atom": 37, "magnetic_order": "none"}, "notes_on_the_results": {"notes": ["The band edges are HSE06's, by our DFT code, 4.9 eV apart. Aligned by the mean electrostatic potential, HSE06's valence-band top lies 0.70 eV below r²SCAN's, and its conduction-band bottom 0.49 eV above r²SCAN's, whose gap is 3.72 eV with the supercell's settings. Unless it is said below, a deep level stays put while those edges move, so its depth changes by that edge's shift.", "The defect's levels aren't settled, since at a charge of −1 and −2 a run didn't finish or didn't settle.", "The study goes on without counting those runs of the defect, so none of the numbers below is settled. Started from the distortion around one of the defect's states, the perfect supercell falls by 0.95 eV in PBEsol, and each state's energy may hold a gain of that kind. As the Fermi level rises through the gap, the defect's charge goes from +1 to −2, then −3. (+1/−2) isn't settled: it comes out 1.31 eV above the valence-band top and 3.60 eV below the conduction-band bottom, but would move towards the trapped hole's level by as much as that one is too deep, divided by its change of charge. The crossing (+1/−3) doesn't depend on that, and lies 1.49 eV above the valence-band top. (−2/−3) lies 2.05 eV above the valence-band top and 2.86 eV below the conduction-band bottom: its hole traps itself on a single O (one with 3 Y neighbours). That comes from the closed shell's own orbital, counted from the band edge, which avoids the self-interaction that spreads such a carrier. This level moves with that edge, so HSE06's shift is no part of its depth.", "At a charge of −3, its 5 nearest O (at first 2.06 Å away) move by 0.1 to 0.4 Å outwards. At a charge of +1, one O atom nearby moves 2.6 Å, into the empty site, and then has 1 O at 1.52 Å, while one other O atom moves 1.5 Å towards the site, and 3 atoms have between them formed 2 O–O bonds of 1.46 to 1.52 Å. At a charge of −2 the defect has the trapped hole. 76% of its orbital is on one O. The O's 3 bonds to Y, of 2.15 to 2.18 Å, lengthen by between 0.13 and 0.16 Å.", "Formation energy, not settled: 1.12 eV with the Fermi level in mid-gap (2.51 eV at the valence-band top and −6.25 eV at the conduction-band bottom), under the conditions of growth that favour the defect most, with a chemical potential, counted from the element at 0 K, of −7.99 eV for Sc, in equilibrium with O₂ gas at 1000 K and 1 bar and solid Sc₂O₃ from the Materials Project. Under the conditions that favour it least, it costs 7.99 eV more. Where the energy is below zero, the defect would form until it had moved the Fermi level. These energies put the crystal 37 meV per atom above its competing phases of other formulas, so it is taken as level with them, which narrows the chemical potentials' range or fixes them.", "At a charge of −2 the defect can capture an electron from the conduction-band bottom, which frees 2.86 eV. Its luminescence isn't settled, since its levels aren't, so these numbers are only for information. The atoms then move, by 2.2 amu^½ Å in mass-weighted distance, and give 1.18 eV to phonons, so the emission peaks at 1.68 eV. Of that relaxation, 0.34 eV is the correction for the cell's size, mostly for the ions' polarisation beyond it. The motion and its forces are only those within the cell. By the forces that set off that motion, the phonons' mean energy is 51 meV, and so the Huang–Rhys factor is 23. That makes the band 0.58 eV wide at half its height in the cold, and 0.66 eV at 300 K. The two states' parabolas cross 0.60 eV up, which is the classical barrier to capture without light. Any error in HSE06's gap passes into these energies.", "At a charge of −1 at least one starting structure didn't settle, or rearranged the whole cell, and is left out. At a charge of −1 or above, the vacancy's holes can bond the anions around it in many ways. So further starting structures brought those anions together, or moved one towards the empty site. The most promising new structures, if any, were also relaxed in r²SCAN, and count where it finds them clearly lower. A still lower one isn't ruled out.", "The remaining notes are on the crystal's structure and ground state.", "Another structure of this formula, one from the Materials Project in space group Pnma, lies 21 meV per atom below the crystal."], "on_the_method": {"known_error": "This sort of defect wasn't checked systematically, but donors' levels deeper than 0.1 eV were 0.4 eV from measured ones on average, and anion vacancies' 0.6 eV; formation energies were 0.5 eV off for Schottky and Frenkel pairs, nearly all in halides, and a like calculation of neutral oxygen vacancies was 0.8 eV off."}}, "run_times": {"this_property": ["Our DFT code, r²SCAN single point (10 atoms, 98 k-points): 6 s on 4 vCPUs (AMD EPYC).", "Our DFT code, HSE06 single point with band energies (10 atoms, 54 k-points, bands at 1 k-point): 16 s on 16 vCPUs (AMD EPYC).", "Our DFT code, r²SCAN single point with band energies (10 atoms, 192 k-points, bands at 4 k-points): 6 s on 4 vCPUs (AMD EPYC).", "Our DFT code, r²SCAN DFPT Γ-point phonons, permittivity and Born charges with their ground state (10 atoms, 98 k-points, further k-points of its own for the field's response): 20 s on 16 vCPUs (AMD EPYC).", "pydefect, finite-size charge corrections, 38 runs: 2 to 4 s each on 4 vCPUs, summing to 1.9 min.", "Its runs, timed or not, include those on the perfect crystal, and any on an element, but not those behind its hull of competing phases."]}}